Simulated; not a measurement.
{"formula": "AgPdO2", "space_group": "C2/m", "property": "band gap", "method": {"name": "HSE06, without phonons or spin–orbit coupling, but for the values that name the coupling", "program": "dft", "known_error": "We have no test on such crystals, and in our tests on nine compounds of Pd, Pt or Ir without moments, none an oxide, fluoride or chloride, HSE06 missed the measured gap by 0.3 eV on average, either way."}, "notes": ["HSE06's band edges were sought on its k-mesh, at points where the ground state's bands lie at or near their edges, and where its own levels pointed to a narrower gap. So a place that symmetry doesn't fix is usually taken from those bands, and is only rough.", "Coordinates of k are in the reciprocal axes of the conventional cell."], "values": {"band_gap_eV": 1.39, "gap_type": "indirect", "valence_top_at": "zone-boundary point k = (1, 0, 0)", "conduction_bottom_at": "zone-boundary point k = (1, 0, −0.5)", "least_direct_gap_eV": 1.99, "least_direct_gap_at": "near k = (0.01, 0.38, 0.5)", "band_gap_with_spin_orbit_eV": 1.39}, "structure": {"cell": {"a": 13.091, "b": 3.027, "c": 6.171, "beta": 117.21}, "sites": [["Ag", "4i", 0.2273, 0, 0.7821], ["Pd", "2a", 0, 0, 0], ["Pd", "2d", 0, 0.5, 0.5], ["O", "4i", 0.0545, 0, 0.7426], ["O", "4i", 0.3935, 0, 0.8225]], "relaxed_in": "r²SCAN", "starting_structure": "a calculated one from the Alexandria database"}, "ground_state": {"method": "r²SCAN", "program": "dft", "energy_above_hull_meV_per_atom": 31, "band_gap_eV": 0.43, "magnetic_order": "none"}, "notes_on_the_results": {"notes": ["Spin–orbit coupling doesn't change the gap in r²SCAN on this structure, and so is taken not to change HSE06's.", "The remaining notes are on the crystal's structure and ground state.", "The crystal lies 31 meV per atom above another structure of this formula, one from the Materials Project in space group P2/m."]}, "run_times": {"this_property": ["HSE06 single point with band energies (8 atoms, 135 k-points, bands at 8 k-points): 25 s on 16 vCPUs (AMD EPYC).", "r²SCAN+SOC single point with band energies (8 atoms, 135 k-points, with a search for the band edges over many further k-points): 20 s on 16 vCPUs (Intel Xeon).", "Together these used 12 vCPU-minutes.", "Of these, the runs added for a study of the band edges with spin–orbit coupling (methods run: r²SCAN+SOC) used 5.3 vCPU-minutes.", "A calculation may also rest on runs that weren't added for it."]}}